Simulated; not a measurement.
{"material": "P-6m2 NbN(10-10) on P-31m Ta₂N(11-2-1)", "family": "joints between two conductors", "design": {"substrate": "Ta2N", "film": "NbN P-6m2", "fit": 1}, "method": "One abrupt interface between two stoichiometric slabs in vacuum, at 0 K, with the film strained to the substrate. Indices are on the axes of each space group's standard setting. Each crystal was relaxed beforehand in r²SCAN+rVV10 in VASP. The learned potential PET-MAD ranked its faces and endings, and with D3 chose the arrangement, and but for magnetic metals and some other magnets set the film's thinning and inner displacements and each slab's far face, which DFT holds as they are. r²SCAN+rVV10 in our DFT code (PAW, 480 eV, dipole correction) relaxed up to 6 Å on each side of the interface, and the same atoms of each slab alone, for up to three pairs of endings. The values are those of the pair with the highest work of separation less the cost of its two cuts, which is the potential's less what the bare slabs gain in DFT.", "check_against_measurements": {"summary": "The works were compared with published values for 30 pairs. The 6 pairs of solid elements, whose values rest on estimated surface energies, were 0.27 J/m² off (root mean square), but the 24 of a metal on a carbide, nitride or boride, mostly measured as liquid drops and then raised by 28% (the median by which the solid metals' calculated surface energies exceed their liquids' measured surface tensions), were 1.3 J/m² too high on average, and their differences hardly beat predicting none (1.15 against 1.26 J/m²). The work functions of 41 faces, nearly all of elements, were 0.31 eV off, and 0.11 eV too low on average. Works between other compounds, and the distance, are unchecked. About a fifth of the library was added after this comparison: most of its magnets, ordered alloys and semimetals, every crystal of over 24 atoms, and those with Pr, Nd or a noble gas.", "properties": {"work of separation": {"bar": "missed, with an error in a change of 1.18 J/m², against a bar of 0.45 and 1.44 for predicting no change", "least_change_taken_as_resolved": "1.45 J/m²"}, "contact potential": {"bar": "missed, with an error in a change of 0.41 eV, against a bar of 0.30 and 0.82 for predicting no change", "least_change_taken_as_resolved": "0.45 eV"}}}, "warnings": ["Nothing tests how far the two crystals would react in time, or whether this interface could be grown. Other faces, endings or oxygen contents can give very different values."], "substrate": {"formula": "Ta2N", "space_group": "P-31m", "lattice_lengths_A": [5.279, 5.279, 4.923], "face": "(11-2-1)", "cells_in_the_ending": 1, "outer_planes_before_relaxing": "Ta₃N₂, Ta₃ at 0.4 Å, N at 1.3 Å, Ta₃N₂ at 2.4 Å", "on_the_relaxed_bare_face": "each element's outermost atom lies at a depth of 0.0 Å for N and 0.2 Å for Ta", "bare_work_function_eV": 4.33}, "film": {"formula": "NbN", "space_group": "P-6m2", "lattice_lengths_A": [2.948, 2.948, 2.873], "face": "(10-10)", "cells_in_the_ending": 1, "outer_planes_before_relaxing": "N, Nb at 0.9 Å, N at 2.6 Å", "on_the_relaxed_bare_face": "each element's outermost atom lies at a depth of 0.0 Å for N and 0.6 Å for Nb", "note": "The lattice lengths are the unstrained crystal's, and the bare levels the strained film's.", "bare_work_function_eV": 5.46}, "fit": "12 cells of NbN(10-10) on 2 of Ta₂N(11-2-1), with [1-210] along [1-100], in 102.2 Å² and 210 atoms; the film is strained by +3.4% and −2.8% in the plane and −0.4% along its normal", "values": {"work_of_separation_J_per_m2": 4.17, "shortest_distance_across_A": 2.01, "contact_potential_eV": 1.14}, "standard_errors": {}, "definitions": {"work_of_separation_J_per_m2": "The energy to part the interface into two relaxed slabs, with the film still strained.", "shortest_distance_across_A": "The shortest distance between an atom of the substrate and one of the film.", "contact_potential_eV": "The film's work function less the substrate's, on the bare faces that join."}, "search": ["the learned potential PET-MAD, with D3's dispersion, relaxed 32 placings of 2 pairs of endings, and has a work of separation of 4.64 J/m² for this one", "Ta₂N ends, before relaxing and in one cell of its face, in Ta₃N₂, Ta₃ at 0.4 Å, N at 1.3 Å, Ta₃N₂ at 2.4 Å", "NbN ends, before relaxing and in one cell of its face, in N, Nb at 0.9 Å, N at 2.6 Å"], "other_endings": ["in the same DFT with Ta₂N ending in N, Ta₃N₂ at 1.1 Å, Ta₃ at 1.3 Å, N at 2.3 Å, which ranks 0.66 J/m² behind: contact potential +1.25 eV and work of separation 3.53 J/m², with a bare work function of 4.21 eV for Ta₂N and N–Ta nearest across (its joined cell's furthest atom, of N, moved 1.76 Å; less sure, for a rearranged joined cell)"], "bonding": "shortest distance across 2.01 Å (N–Ta, the film's atom first); contacts within 1.17 times their covalent radii and 0.7 Å of both atoms' shortest: N–Ta 17.6 per nm² at 2.01–2.38 Å, Nb–N 2.0 per nm² at 2.67 Å, Nb–Ta 7.8 per nm² at 2.90–3.03 Å", "structure": {"cell_A": [[5.791, 7.076, 0.0], [-8.646, 7.076, 0.0], [0.0, 0.0, 38.4]], "symbols": "N Ta Ta Ta N N Ta Ta Ta N Ta Ta Ta N N Ta Ta Ta N Ta Ta Ta N N Ta Ta Ta N Ta Ta Ta N N Ta Ta Ta N Ta Ta Ta N N Ta Ta Ta N Ta Ta Ta N N Ta Ta Ta N Ta Ta Ta N N Ta Ta Ta N Ta Ta Ta N N Ta Ta Ta N Ta Ta Ta N N Ta Ta Ta N Ta Ta Ta N N Ta Ta Ta Nb N Nb N Nb N Nb N Nb N Nb N Nb N Nb N Nb N Nb N Nb N Nb N Nb N Nb N Nb N Nb N Nb N Nb N Nb N Nb N Nb N Nb N Nb N Nb N Nb N Nb N Nb N Nb N Nb N Nb N Nb N Nb N Nb N Nb N Nb N Nb N Nb N Nb N Nb N Nb N Nb N Nb N Nb N Nb N Nb N Nb N Nb N Nb N Nb N Nb N Nb N Nb N Nb N Nb N Nb N Nb N Nb N Nb N Nb N Nb N", "substrate_atoms": 90, "positions_from_the_learned_potential_A": [[-0.89, 6.64, 7.64], [-2.3, 7.79, 8.45], [2.99, 5.52, 8.58], [0.98, 3.06, 8.58], [-4.45, 7.61, 8.43], [-2.54, 9.94, 8.43], [-4.63, 9.71, 8.87], [-2.75, 12.08, 8.73], [-6.59, 7.39, 8.73], [2.49, 3.87, 9.78], [0.96, 5.12, 10.68], [-2.42, 9.85, 10.74], [-4.34, 7.5, 10.74], [-2.6, 11.99, 10.89], [-6.47, 7.25, 10.89], [-1.4, 7.05, 11.08], [-6.65, 9.38, 11.09], [-4.71, 11.74, 11.09], [-2.85, 8.25, 12.09], [-4.33, 9.45, 13.06], [-6.26, 7.09, 13.06], [-2.4, 11.81, 13.06], [-6.45, 9.21, 13.25], [-4.51, 11.58, 13.26], [2.01, 4.27, 13.4], [3.93, 6.64, 13.43], [0.06, 1.91, 13.43], [0.49, 5.51, 14.33], [-0.99, 6.71, 15.44], [-4.36, 11.43, 15.41], [-6.27, 9.08, 15.41], [4.14, 6.47, 15.66], [0.27, 1.74, 15.66], [-3.27, 8.59, 15.79], [0.03, 3.89, 15.62], [1.98, 6.27, 15.62], [-4.83, 9.86, 16.73], [2.31, 4.02, 17.96], [0.42, 1.7, 17.91], [4.21, 6.33, 17.91], [0.25, 3.79, 17.61], [2.13, 6.09, 17.61], [0.1, 5.83, 18.06], [-5.25, 8.25, 18.02], [-3.33, 10.58, 18.02], [-8.1, 6.64, 7.64], [-0.87, 0.72, 8.45], [-4.23, 5.52, 8.58], [-0.45, 10.14, 8.58], [2.77, 7.61, 8.43], [-1.11, 2.86, 8.43], [-3.21, 2.63, 8.87], [-1.32, 5.01, 8.73], [0.63, 7.39, 8.73], [-4.73, 3.87, 9.78], [-6.26, 5.12, 10.68], [-0.99, 2.77, 10.74], [2.88, 7.5, 10.74], [-1.17, 4.91, 10.89], [0.75, 7.25, 10.89], [-8.61, 7.05, 11.08], [0.57, 9.38, 11.09], [-3.28, 4.66, 11.09], [-1.43, 1.17, 12.09], [-2.9, 2.37, 13.06], [0.96, 7.09, 13.06], [-0.97, 4.73, 13.06], [0.77, 9.22, 13.27], [-3.1, 4.5, 13.27], [0.56, 11.36, 13.46], [-3.31, 6.64, 13.44], [-1.37, 9.01, 13.44], [-6.72, 5.5, 14.4], [-2.41, 13.78, 15.42], [-2.9, 4.35, 15.44], [0.95, 9.05, 15.44], [-3.09, 6.47, 15.61], [-1.16, 8.83, 15.61], [-1.87, 1.53, 15.82], [-1.36, 10.96, 15.77], [-5.22, 6.24, 15.77], [-3.39, 2.78, 16.82], [-4.86, 3.98, 17.81], [-0.99, 8.7, 17.9], [-2.94, 6.32, 17.9], [-1.23, 10.86, 17.96], [-5.1, 6.13, 17.96], [-1.42, 12.97, 18.01], [1.98, 8.13, 18.04], [-1.78, 3.53, 18.05], [-3.35, 12.59, 30.76], [3.26, 5.22, 29.96], [-4.31, 11.41, 28.26], [2.29, 4.04, 27.41], [-3.35, 12.59, 25.7], [3.26, 5.22, 24.87], [-4.31, 11.41, 23.16], [2.29, 4.03, 22.31], [-5.26, 10.21, 20.59], [3.28, 5.2, 19.75], [-7.21, 7.87, 30.76], [-0.6, 0.5, 29.96], [-8.17, 6.69, 28.26], [4.22, 6.4, 27.41], [-7.21, 7.87, 25.7], [-0.6, 0.5, 24.87], [-2.38, 13.76, 23.16], [4.22, 6.4, 22.3], [-3.32, 12.58, 20.59], [-0.59, 0.49, 19.61], [-5.28, 10.23, 30.76], [1.33, 2.86, 29.96], [-6.24, 9.05, 28.26], [0.36, 1.68, 27.41], [-5.28, 10.23, 25.7], [1.33, 2.86, 24.87], [-6.24, 9.05, 23.16], [0.36, 1.67, 22.3], [-7.2, 7.84, 20.59], [1.34, 2.83, 19.75], [3.14, 7.28, 30.76], [1.09, 6.99, 29.96], [2.17, 6.1, 28.26], [0.13, 5.81, 27.41], [3.14, 7.28, 25.7], [1.1, 6.99, 24.87], [2.17, 6.1, 23.14], [0.12, 5.81, 22.31], [1.21, 4.91, 20.61], [1.06, 7.0, 19.78], [-0.72, 2.57, 30.76], [-2.77, 2.27, 29.96], [-1.69, 1.38, 28.26], [2.06, 8.16, 27.41], [-0.72, 2.56, 25.7], [-2.77, 2.27, 24.87], [4.1, 8.45, 23.13], [2.06, 8.17, 22.29], [3.15, 7.28, 20.57], [-2.76, 2.26, 19.68], [1.21, 4.92, 30.76], [-0.84, 4.63, 29.96], [0.24, 3.74, 28.26], [-1.8, 3.45, 27.41], [1.21, 4.92, 25.7], [-0.84, 4.63, 24.87], [0.24, 3.74, 23.14], [-1.81, 3.44, 22.29], [-0.72, 2.55, 20.57], [-0.86, 4.65, 19.78], [0.98, 9.05, 30.76], [-1.07, 8.76, 29.96], [0.01, 7.87, 28.26], [-2.03, 7.58, 27.41], [0.98, 9.05, 25.7], [-1.07, 8.75, 24.87], [0.01, 7.87, 23.16], [-2.04, 7.58, 22.34], [-0.98, 6.71, 20.59], [-1.07, 8.77, 19.95], [-2.88, 4.33, 30.76], [-4.93, 4.04, 29.96], [-3.85, 3.15, 28.26], [-0.1, 9.93, 27.41], [-2.88, 4.33, 25.7], [-4.93, 4.04, 24.87], [1.94, 10.22, 23.16], [-0.11, 9.94, 22.34], [0.97, 9.07, 20.58], [-4.94, 4.05, 19.94], [-0.95, 6.69, 30.76], [-3.0, 6.4, 29.96], [-1.92, 5.51, 28.26], [-3.96, 5.22, 27.41], [-0.95, 6.69, 25.7], [-3.0, 6.4, 24.87], [-1.92, 5.5, 23.16], [-3.97, 5.22, 22.34], [-2.91, 4.33, 20.58], [-3.02, 6.4, 19.95], [-1.18, 10.82, 30.76], [-3.23, 10.52, 29.96], [-2.15, 9.64, 28.26], [-4.2, 9.34, 27.41], [-1.18, 10.82, 25.7], [-3.23, 10.52, 24.87], [-2.15, 9.63, 23.17], [-4.19, 9.34, 22.35], [-3.12, 8.46, 20.61], [-3.2, 10.53, 20.04], [-5.04, 6.1, 30.76], [-7.09, 5.81, 29.96], [-6.01, 4.92, 28.26], [-2.26, 11.7, 27.41], [-5.05, 6.1, 25.7], [-7.09, 5.81, 24.87], [-0.22, 11.99, 23.18], [-2.25, 11.7, 22.35], [-1.17, 10.82, 20.65], [-7.07, 5.79, 20.04], [-3.11, 8.46, 30.76], [-5.16, 8.17, 29.96], [-4.08, 7.28, 28.26], [-6.13, 6.99, 27.41], [-3.12, 8.46, 25.7], [-5.16, 8.16, 24.87], [-4.08, 7.28, 23.17], [-6.12, 6.97, 22.35], [-5.05, 6.09, 20.65], [-5.16, 8.13, 20.04]], "relaxed_positions_A": [[-0.89, 6.64, 7.64], [-2.3, 7.79, 8.45], [2.99, 5.52, 8.58], [0.98, 3.06, 8.58], [-4.45, 7.61, 8.43], [-2.54, 9.94, 8.43], [-4.63, 9.71, 8.87], [-2.75, 12.08, 8.73], [-6.59, 7.39, 8.73], [2.49, 3.87, 9.78], [0.96, 5.12, 10.68], [-2.42, 9.85, 10.74], [-4.34, 7.5, 10.74], [-2.6, 11.99, 10.89], [-6.47, 7.25, 10.89], [-1.4, 7.05, 11.08], [-6.65, 9.38, 11.09], [-4.71, 11.74, 11.09], [-2.85, 8.25, 12.09], [-4.33, 9.45, 13.06], [-6.26, 7.09, 13.06], [-2.4, 11.81, 13.06], [-6.46, 9.22, 13.26], [-4.52, 11.58, 13.26], [1.99, 4.28, 13.37], [3.94, 6.65, 13.42], [0.06, 1.9, 13.42], [0.5, 5.5, 14.34], [-0.98, 6.71, 15.42], [-4.33, 11.42, 15.39], [-6.26, 9.07, 15.39], [4.14, 6.48, 15.64], [0.26, 1.73, 15.64], [-3.29, 8.6, 15.76], [0.04, 3.9, 15.62], [1.98, 6.26, 15.62], [-4.79, 9.83, 16.72], [2.3, 4.03, 17.92], [0.42, 1.7, 17.86], [4.21, 6.33, 17.86], [0.24, 3.78, 17.6], [2.13, 6.09, 17.6], [0.07, 5.85, 18.03], [-5.29, 8.26, 18.04], [-3.35, 10.63, 18.04], [-8.1, 6.64, 7.64], [-0.87, 0.72, 8.45], [-4.23, 5.52, 8.58], [-0.45, 10.14, 8.58], [2.77, 7.61, 8.43], [-1.11, 2.86, 8.43], [-3.21, 2.63, 8.87], [-1.32, 5.01, 8.73], [0.63, 7.39, 8.73], [-4.73, 3.87, 9.78], [-6.26, 5.12, 10.68], [-0.99, 2.77, 10.74], [2.88, 7.5, 10.74], [-1.17, 4.91, 10.89], [0.75, 7.25, 10.89], [-8.61, 7.05, 11.08], [0.57, 9.38, 11.09], [-3.28, 4.66, 11.09], [-1.43, 1.17, 12.09], [-2.9, 2.37, 13.06], [0.96, 7.09, 13.06], [-0.97, 4.73, 13.06], [0.76, 9.22, 13.28], [-3.1, 4.51, 13.28], [0.56, 11.36, 13.43], [-3.32, 6.65, 13.43], [-1.38, 9.02, 13.44], [-6.72, 5.5, 14.4], [-2.4, 13.78, 15.4], [-2.89, 4.35, 15.43], [0.95, 9.05, 15.43], [-3.08, 6.48, 15.6], [-1.17, 8.81, 15.61], [-1.88, 1.54, 15.77], [-1.36, 10.97, 15.76], [-5.23, 6.24, 15.76], [-3.42, 2.8, 16.81], [-4.88, 3.99, 17.83], [-0.97, 8.68, 17.89], [-2.91, 6.31, 17.89], [-1.23, 10.83, 17.98], [-5.07, 6.14, 17.98], [-1.4, 12.96, 17.99], [1.98, 8.13, 18.03], [-1.79, 3.52, 18.03], [-3.35, 12.59, 30.74], [3.25, 5.22, 29.94], [-4.31, 11.41, 28.24], [2.29, 4.04, 27.39], [-3.35, 12.59, 25.68], [3.25, 5.22, 24.84], [-4.31, 11.41, 23.14], [2.29, 4.03, 22.29], [-5.26, 10.22, 20.61], [3.29, 5.2, 19.74], [-7.21, 7.87, 30.74], [-0.61, 0.5, 29.94], [-8.17, 6.69, 28.24], [4.22, 6.4, 27.39], [-7.21, 7.87, 25.68], [-0.61, 0.5, 24.84], [-2.38, 13.77, 23.14], [4.23, 6.4, 22.28], [-3.33, 12.58, 20.6], [-0.58, 0.47, 19.58], [-5.28, 10.23, 30.74], [1.32, 2.86, 29.94], [-6.24, 9.05, 28.24], [0.36, 1.68, 27.39], [-5.28, 10.23, 25.68], [1.32, 2.86, 24.84], [-6.25, 9.05, 23.14], [0.36, 1.67, 22.28], [-7.2, 7.85, 20.6], [1.34, 2.83, 19.74], [3.14, 7.28, 30.74], [1.09, 6.99, 29.94], [2.17, 6.1, 28.24], [0.12, 5.81, 27.39], [3.13, 7.28, 25.68], [1.09, 6.99, 24.84], [2.17, 6.1, 23.12], [0.12, 5.81, 22.29], [1.22, 4.91, 20.58], [1.07, 7.0, 19.78], [-0.73, 2.57, 30.74], [-2.77, 2.27, 29.94], [-1.69, 1.38, 28.24], [2.05, 8.16, 27.39], [-0.73, 2.56, 25.68], [-2.77, 2.27, 24.84], [4.1, 8.46, 23.12], [2.06, 8.17, 22.28], [3.14, 7.28, 20.55], [-2.77, 2.27, 19.67], [1.21, 4.92, 30.74], [-0.84, 4.63, 29.94], [0.24, 3.74, 28.24], [-1.81, 3.45, 27.39], [1.2, 4.92, 25.68], [-0.84, 4.63, 24.84], [0.24, 3.74, 23.12], [-1.81, 3.44, 22.28], [-0.72, 2.56, 20.55], [-0.86, 4.64, 19.78], [0.97, 9.05, 30.74], [-1.07, 8.76, 29.94], [0.01, 7.87, 28.24], [-2.04, 7.58, 27.39], [0.97, 9.05, 25.68], [-1.07, 8.75, 24.84], [0.01, 7.87, 23.14], [-2.04, 7.58, 22.32], [-0.98, 6.71, 20.59], [-1.09, 8.77, 19.93], [-2.89, 4.33, 30.74], [-4.93, 4.04, 29.94], [-3.85, 3.15, 28.24], [-0.11, 9.93, 27.39], [-2.89, 4.33, 25.68], [-4.93, 4.04, 24.84], [1.94, 10.23, 23.14], [-0.11, 9.94, 22.32], [0.96, 9.07, 20.59], [-4.95, 4.05, 19.93], [-0.96, 6.69, 30.74], [-3.0, 6.4, 29.94], [-1.92, 5.51, 28.24], [-3.97, 5.22, 27.39], [-0.96, 6.69, 25.68], [-3.0, 6.4, 24.84], [-1.92, 5.51, 23.14], [-3.97, 5.22, 22.32], [-2.91, 4.34, 20.59], [-3.02, 6.41, 19.93], [-1.19, 10.82, 30.74], [-3.23, 10.52, 29.94], [-2.15, 9.64, 28.24], [-4.2, 9.34, 27.39], [-1.19, 10.82, 25.68], [-3.23, 10.52, 24.84], [-2.15, 9.64, 23.16], [-4.19, 9.34, 22.33], [-3.12, 8.46, 20.63], [-3.21, 10.52, 20.04], [-5.05, 6.1, 30.74], [-7.09, 5.81, 29.94], [-6.01, 4.92, 28.24], [-2.27, 11.7, 27.39], [-5.05, 6.1, 25.68], [-7.09, 5.81, 24.84], [-0.22, 12.0, 23.16], [-2.26, 11.7, 22.33], [-1.18, 10.81, 20.65], [-7.07, 5.79, 20.02], [-3.12, 8.46, 30.74], [-5.16, 8.17, 29.94], [-4.08, 7.28, 28.24], [-6.13, 6.99, 27.39], [-3.12, 8.46, 25.68], [-5.16, 8.16, 24.84], [-4.08, 7.28, 23.16], [-6.12, 6.98, 22.33], [-5.04, 6.1, 20.65], [-5.16, 8.14, 20.04]], "largest_force_eV_per_A": 0.07}, "run_times": ["structure search with the learned potential PET-MAD and D3 (210 atoms): 363 s on 16 vCPUs (AMD EPYC).", "r²SCAN+rVV10 relaxation of a slab in our DFT code, 5 runs (90 to 210 atoms): 78 to 676 s each on 16 vCPUs (AMD EPYC).", "r²SCAN+rVV10 single point of a slab in our DFT code, 2 runs (210 atoms): 259 to 288 s each on 60 vCPUs (AMD EPYC).", "r²SCAN+rVV10 single point of a slab in our DFT code, 3 runs (90 to 120 atoms): 92 to 430 s each on 16 vCPUs (Intel Xeon)."]}